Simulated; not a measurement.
{"formula": "C6H5BrN2O", "space_group": "P2_1/c", "property": "orbital make-up of the electronic states", "method": {"name": "r²SCAN+rVV10, with Löwdin's projections of the states", "program": "our DFT code", "known_error": "In our tests on 61 crystals, our DFT code and VASP agreed within 0.05 eV on a centre and 1 point on a share nine times in ten, but another choice of orbitals often changes a share by 10 to 60% of itself, and typically moves a centre by 0.1 eV, or by 0.3 for an early metal's d and 0.7 for a metal's p."}, "notes": ["Our DFT code projects the states on free atoms' orbitals, made orthogonal by Löwdin's method, and our own script averages over energy, so counts and shares are approximate.", "A shell's centre is the mean energy of the middle 80% of its filled states, over all its element's atoms, and its marks are the means around their 10% and 90% points. Its count includes its share of the bonds, so a formally empty shell has one too.", "Energies are from the valence-band top, and states are counted down to −12 eV. A shell may have gaps between its marks, so its centre is a mean and needn't be a level. Weight in a distant band can pull a mark far out, and the centre too.", "The shares of the highest filled and the lowest empty state are means over any states that are degenerate with them. Those within 0.3 eV can differ, since a flatter band nearby can outweigh that state.", "The rest of the states lies in shells that aren't named, such as most elements' outer s, or in no orbital, as between the atoms.", "These states are calculated without spin–orbit coupling, which would split Br 4p.", "The remaining notes are on the crystal's structure and ground state.", "In a crystal of molecules, the gap in r²SCAN+rVV10 was typically 35 to 45% narrower than by G₀W₀ in our tests."], "caution": "Some of these results are doubtful; see the notes after them.", "structure": {"cell": {"a": 12.791, "b": 6.322, "c": 8.341, "beta": 98.14}, "sites": [["C", "4e", 0.1052, 0.098, 0.1435], ["C", "4e", 0.1843, 0.5167, 0.5598], ["C", "4e", 0.1943, 0.7341, 0.5755], ["C", "4e", 0.2704, 0.6641, -0.0001], ["C", "4e", 0.3203, 0.0021, 0.9143], ["C", "4e", 0.3372, 0.7155, 0.4195], ["H", "4e", 0.0184, 0.135, 0.638], ["H", "4e", 0.092, 0.1638, 0.4756], ["H", "4e", 0.1427, 0.6806, 0.1451], ["H", "4e", 0.2782, 0.4933, 0.0042], ["H", "4e", 0.3993, 0.7128, 0.8625], ["O", "4e", 0.0755, 0.019, 0.2657], ["N", "4e", 0.072, 0.216, 0.5824], ["N", "4e", 0.2455, 0.101, 0.9764], ["Br", "4e", 0.4139, 0.1776, 0.8123]], "relaxed_in": "r²SCAN+rVV10", "starting_structure": "a measured one from the Crystallography Open Database"}, "values": {"filled_shells": {"C 2p": {"electrons_per_atom": 2.6, "centre_eV": -4.95, "lower_mark_eV": -9.7, "upper_mark_eV": -1.0}, "H 1s": {"electrons_per_atom": 0.6, "centre_eV": -6.31, "lower_mark_eV": -10.1, "upper_mark_eV": -3.4}, "O 2p": {"electrons_per_atom": 4.7, "centre_eV": -2.64, "lower_mark_eV": -6.6, "upper_mark_eV": -0.4}, "N 2p": {"electrons_per_atom": 3.9, "centre_eV": -4.43, "lower_mark_eV": -9.3, "upper_mark_eV": -0.7}, "Br 4p": {"electrons_per_atom": 5.1, "centre_eV": -1.99, "lower_mark_eV": -5.2, "upper_mark_eV": -0.6}}, "shares_within_0.3_eV_of_the_valence_band_top_percent": {"C 2p": 43, "O 2p": 24, "Br 4p": 21, "N 2p": 9, "the rest": 3}, "shares_within_0.3_eV_of_the_conduction_band_bottom_percent": {"C 2p": 66, "N 2p": 21, "O 2p": 7, "H 1s": 1, "the rest": 4}, "shares_of_the_highest_filled_state_percent": {"C 2p": 52, "Br 4p": 22, "O 2p": 19, "N 2p": 5, "the rest": 2}, "shares_of_the_lowest_empty_state_percent": {"C 2p": 66, "N 2p": 22, "O 2p": 7, "the rest": 5}}, "ground_state": {"method": "r²SCAN+rVV10", "program": "our DFT code", "energy_above_hull_meV_per_atom": 263, "magnetic_order": "none"}, "notes_on_the_results": {"notes": ["What a shell has below the lowest energy that is counted, as in the 2s bands of N, O and F, is left out, so its count can be short. That limit may run through a band here, so the marks and centres of H 1s may depend on it.", "The remaining notes are on the crystal's structure and ground state.", "Its volume ends 6% smaller than in the measured structure from which it began. The calculation leaves out thermal and zero-point expansion."]}, "run_times": {"this_property": ["Our DFT code, r²SCAN+rVV10 single point with density of states (60 atoms, 36 k-points, 315-point k-mesh for the density of states): 70 s on 16 vCPUs (AMD EPYC)."]}}